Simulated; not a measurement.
{"formula": "YRh4Ge2", "space_group": "Pnma", "property": "orbital make-up of the electronic states", "method": {"name": "r²SCAN, with Löwdin's projections of the states", "program": "our DFT code", "known_error": "In our tests on 61 crystals, our DFT code and VASP agreed within 0.05 eV on a centre and 1 point on a share nine times in ten, but another choice of orbitals often changes a share by 10 to 60% of itself, and typically moves a centre by 0.1 eV, or by 0.3 for an early metal's d and 0.7 for a metal's p."}, "notes": ["Our DFT code projects the states on free atoms' orbitals, made orthogonal by Löwdin's method, and our own script averages over energy, so counts and shares are approximate.", "A shell's centre is the mean energy of the middle 80% of its filled states, over all its element's atoms, and its marks are the means around their 10% and 90% points. Its count includes its share of the bonds, so a formally empty shell has one too.", "Energies are from the Fermi level, and states are counted down to −12 eV, or −17 for Y 4d, Ge 4s and Ge 4p. A shell may have gaps between its marks, so its centre is a mean and needn't be a level. Weight in a distant band can pull a mark far out, and the centre too.", "Densities of states are of both spins, and are converged to about 5%, except beside narrow peaks and in dips. Those at the Fermi level are averaged over about 0.1 eV, so beside a steep edge they take in its tail.", "The rest of the states lies in shells that aren't named, such as most elements' outer s, or in no orbital, as between the atoms. Most metals' empty p shells aren't projected on, so their neighbours' counts and shares take in part of that weight.", "The d shell of Y is wide enough to take in part of the neighbours' states, so its weight in the filled states and at the Fermi level can be too high."], "values": {"filled_shells": {"Y 4d": {"electrons_per_atom": 2.0, "centre_eV": -3.01, "lower_mark_eV": -7.2, "upper_mark_eV": -0.7}, "Rh 4d": {"electrons_per_atom": 8.4, "centre_eV": -2.6, "lower_mark_eV": -4.8, "upper_mark_eV": -0.9}, "Ge 4s": {"electrons_per_atom": 1.3, "centre_eV": -9.78, "lower_mark_eV": -10.7, "upper_mark_eV": -5.5}, "Ge 4p": {"electrons_per_atom": 2.7, "centre_eV": -4.22, "lower_mark_eV": -5.8, "upper_mark_eV": -1.3}}, "states_at_the_fermi_level_per_eV_per_atom": 0.37, "mean_states_per_eV_per_atom_in_ranges_from_the_fermi_level": {"−1.5 to 0 eV": 0.87, "−0.3 to 0 eV": 0.56, "0 to 0.3 eV": 0.27, "0 to 1.5 eV": 0.41}, "shares_at_the_fermi_level_percent": {"Rh 4d": 72, "Ge 4p": 12, "Y 4d": 8, "Ge 4s": 1, "the rest": 7}, "states_at_the_fermi_level_per_eV_per_atom_of_its_element": {"Y 4d": 0.21, "Rh 4d": 0.47, "Ge 4s": 0.019, "Ge 4p": 0.15}}, "structure": {"cell": {"a": 11.398, "b": 4.182, "c": 9.128}, "sites": [["Y", "4c", 0.1741, 0.25, 0.1503], ["Rh", "4c", 0.0021, 0.25, 0.8847], ["Rh", "4c", 0.1543, 0.25, 0.4963], ["Rh", "4c", 0.2308, 0.25, 0.8129], ["Rh", "4c", 0.4388, 0.25, 0.1719], ["Ge", "4c", 0.3617, 0.25, 0.4147], ["Ge", "4c", 0.4414, 0.25, 0.8818]], "relaxed_in": "r²SCAN", "starting_structure": "a calculated one from the Materials Project"}, "ground_state": {"method": "r²SCAN", "program": "our DFT code", "energy_above_hull_meV_per_atom": 0, "magnetic_order": "none"}, "notes_on_the_results": {"notes": ["Within 1.5 eV of the Fermi level the density of states, per eV and atom and averaged over about 0.1 eV, is highest (1.48) at the lower end of that range. Within 1.5 eV of the Fermi level it is lowest (0.24) at +0.20 eV."]}, "run_times": {"this_property": ["Our DFT code, r²SCAN single point with density of states (28 atoms, 108 k-points, 768-point k-mesh for the density of states): 2.6 min on 16 vCPUs (AMD EPYC)."]}}